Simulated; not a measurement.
{"property": "core-level binding energies and their shifts (XPS)", "surface": "Ir(111), with a quarter layer of O in fcc hollows (2×2)", "species": "SiH3(NEt2) ((diethylamino)silane), adsorbed whole. 1 of its H is bonded to 1 Ir of the surface.", "structure_from": "r²SCAN+rVV10 in our DFT code relaxed it, after a search with a learned potential. It's the lowest structure found in which the adsorbate stays whole, but the search also met a lower product of a reaction. In that functional it lies at -1.24 eV from the clean slab and the free adsorbate.", "series": ["Core levels after adsorption of the monoaminosilanes on Ir(111), with a quarter layer of O in fcc hollows (2×2), changing the amino group"], "slab": "The slab was cut from the bulk crystal, with 4 atomic layers. The lowest 2 are held at the bulk's places. Here its cell has 64 Ir, 4 O, Si, 13 H, 4 C and N in all, on 1.02 nm², which makes 0.98 of the added species per nm².", "definition": "A binding energy is the energy that takes one electron out of that atom's core shell, with the other electrons relaxed and the nuclei held, as in the main line of an X-ray photoelectron spectrum (XPS). It counts from the Fermi level. For a shift from a gas, the clean face's work function is added. A shift is this line less the other, so that a positive one is a higher binding energy. Its initial-state part is the change in the depth of the shell's Kohn–Sham level without a hole, and its final-state part is the rest, which is negative where the hole is better screened. Satellites, multiplets and vibrations are left out.", "method": "Plane-wave PAW DFT in VASP 6.6.1, in r²SCAN, RPBE and PBEsol, all on that one structure, with a cutoff of 450 eV, real-space projectors, Gaussian smearing of 0.15 eV, a shifted 3×3 mesh, and the Coulomb kernel cut off across the vacuum. The PAW files are Ir, O, Si_GW, H, C and N_GW. Each energy is the difference of two self-consistent total energies, with and without the hole (ΔSCF). The hole is spherical and has no spin, and the rest of the core is frozen. The runs have no spin. The electron goes to the Fermi level. Our own classical correction, for a charge and its mirror image with the calculated dipole, takes out the repulsion of the hole's periodic images. Charges are Bader's, from critic2, and count the hole's own. They're only a rough guide to a shift, since a hole makes its atom's basin swell, and the border between two atoms of one element moves easily. So a species' gain of Bader electrons overstates what the hole draws from the slab, most of all where its atom is bonded to the surface. A bond here is a distance within about 0.4 Å of the sum of two covalent radii.", "scale": "The calculation gives only differences, so each functional is made to match one measured line of each element, which no shift depends on: Si 2p3/2 at 107.1 eV in SiH4 gas (our estimate from the 107.3 eV that Ozaki et al., 2016 give for Si 2p, which we take for the doublet's centre); N 1s at 405.52 eV in NH3 gas (as given by Jana and Herbert, 2023); C 1s at 290.84 eV in CH4 gas (as given by Wang and Chong, 2025); Ir 4f7/2 at 60.8 eV from the Fermi level in iridium (as given by the X-Ray Data Booklet).", "known_errors": "Our lab check was on faces of metals, clean and with atoms or small molecules. r²SCAN missed 19 measured shifts of the substrate's own top atoms by 0.07 eV on average, or 20% of their mean size (RPBE by 0.06 eV and PBEsol by 0.06 eV), and by 0.1 at most, and had the right sign in 15 of the 15 of 0.2 eV or more. It missed 34 binding energies by 0.20 eV on average, or 0.05% (RPBE by 0.26 eV and PBEsol by 0.27 eV), and by 0.7 at most. In a change of those from one species or surface to another it missed by 0.29 eV, or 23% of the changes' mean size. That met our own marks. It had no case like this one, with such a species on this sort of substrate, so these values' errors may be larger. On the molecules by which we chose the PAW files, r²SCAN's shifts differed on average from those of all-electron PySCF, whose whole core relaxes, by 0.18 eV for Si (7%; 6 molecules; 0.11 eV in the final-state part alone), 0.04 eV for N (1%; 8 molecules; 0.02 eV in the final-state part alone) and 0.05 eV for C (1%; 10 molecules; 0.03 eV in the final-state part alone). No all-electron calculation has tested the frozen core of Ir. In tests on Al, Cu or Ru, a line moved by 0.02 eV on average and 0.07 at most with the holes twice as far apart, at the same coverage (6 holes, in PBEsol); by 0.01 eV on average and 0.02 at most with a finer k-mesh (6 holes, in PBEsol); by 0.04 eV on average and 0.14 at most with a cutoff of 600 eV and exact projectors (6 holes, in r²SCAN). At the top of a tall species the holes' distance moved one by 0.11 eV. No thicker slab of a metal was tested. No shift of a surface species from a free molecule was checked against measurements, and such a one also has the error of the face's vacuum level. The lines are for this coverage, and include the field of the species in the other cells. In three PBEsol tests outside metals, a quarter of the coverage moved a line by 0.14 to 0.37 eV, or 14 to 27% of the species' change to the vacuum level. A line also depends on its structure: bonds 0.02 Å shorter moved one molecule's Hf 4f by 0.22 eV.", "substrate": {"about": "Its own lines are of a hole in a supercell of 64 atoms of the bulk crystal, at the slab's calculated lattice. The scales' crystals have lattices of their own, so even a pure metal's line can differ a little from the one that sets its scale.", "binding_energy_eV": {"Ir 4f7/2": {"r²SCAN": 60.81, "RPBE": 60.81, "PBEsol": 60.81}}, "clean_face's_work_function_eV": {"r²SCAN": 5.71, "RPBE": 5.47, "PBEsol": 5.73}, "work_function_with_the_species_in_r²SCAN_eV": 4.46}, "lines": [{"line": "Si 2p3/2", "atom": "Si1", "which_is": "Si in SiH3(NEt2), bonded to 3 H and N", "atoms_like_it_with_itself": 1, "bond_lengths_ang": {"H": [1.48, 1.48, 1.49], "N": [1.75]}, "height_over_the_clean_face's_outermost_heavy_atom_ang": 2.7, "binding_energy_eV": {"r²SCAN": 100.7, "RPBE": 100.76, "PBEsol": 100.64}, "shifts": [{"from": "free SiH3(NEt2)'s Si bonded to 3 H and N", "eV": {"r²SCAN": -0.14, "RPBE": -0.25, "PBEsol": -0.14}, "initial-state_part_in_r²SCAN_eV": 1.64, "final-state_part_in_r²SCAN_eV": -1.78}], "in_r²SCAN": {"bader_charge_without_and_with_the_hole_e": [2.72, 2.01], "species'_gain_of_bader_electrons_with_the_hole": 0.45, "correction_for_the_hole's_images_already_included_eV": -0.14}}, {"line": "N 1s", "atom": "N2", "which_is": "N in SiH3(NEt2), bonded to 2 C and Si", "atoms_like_it_with_itself": 1, "bond_lengths_ang": {"C": [1.39, 1.47], "Si": [1.75]}, "height_over_the_clean_face's_outermost_heavy_atom_ang": 2.5, "binding_energy_eV": {"r²SCAN": 398.17, "RPBE": 398.23, "PBEsol": 398.32}, "shifts": [{"from": "free SiH3(NEt2)'s N bonded to 2 C and Si", "eV": {"r²SCAN": -0.08, "RPBE": -0.22, "PBEsol": -0.08}, "initial-state_part_in_r²SCAN_eV": 2.33, "final-state_part_in_r²SCAN_eV": -2.41}], "in_r²SCAN": {"bader_charge_without_and_with_the_hole_e": [-1.54, -1.36], "species'_gain_of_bader_electrons_with_the_hole": 0.48, "correction_for_the_hole's_images_already_included_eV": -0.11}}, {"line": "C 1s", "atom": "C3", "which_is": "C in SiH3(NEt2), bonded to 2 H, N and C", "atoms_like_it_with_itself": 1, "bond_lengths_ang": {"H": [1.09, 1.09], "N": [1.47], "C": [1.52]}, "height_over_the_clean_face's_outermost_heavy_atom_ang": 3.3, "binding_energy_eV": {"r²SCAN": 285.64, "RPBE": 285.69, "PBEsol": 285.64}, "shifts": [{"from": "free SiH3(NEt2)'s C bonded to 2 H, N and C", "eV": {"r²SCAN": -0.03, "RPBE": -0.14, "PBEsol": -0.03}, "initial-state_part_in_r²SCAN_eV": 1.62, "final-state_part_in_r²SCAN_eV": -1.65}], "in_r²SCAN": {"bader_charge_without_and_with_the_hole_e": [0.36, -0.73], "species'_gain_of_bader_electrons_with_the_hole": 0.42, "correction_for_the_hole's_images_already_included_eV": -0.22}}, {"line": "C 1s", "atom": "C4", "which_is": "C in SiH3(NEt2), bonded to 2 H, N and C", "atoms_like_it_with_itself": 1, "bond_lengths_ang": {"H": [1.09, 1.26], "N": [1.39], "C": [1.51]}, "height_over_the_clean_face's_outermost_heavy_atom_ang": 1.8, "binding_energy_eV": {"r²SCAN": 284.84, "RPBE": 284.84, "PBEsol": 284.88}, "shifts": [{"from": "free SiH3(NEt2)'s C bonded to 2 H, N and C", "eV": {"r²SCAN": -0.86, "RPBE": -1.03, "PBEsol": -0.83}, "initial-state_part_in_r²SCAN_eV": 2.32, "final-state_part_in_r²SCAN_eV": -3.18}], "in_r²SCAN": {"bader_charge_without_and_with_the_hole_e": [0.45, -0.67], "species'_gain_of_bader_electrons_with_the_hole": 0.62, "correction_for_the_hole's_images_already_included_eV": -0.01}}, {"line": "C 1s", "atom": "C5", "which_is": "C in SiH3(NEt2), bonded to 3 H and C", "atoms_like_it_with_itself": 2, "bond_lengths_ang": {"H": [1.09, 1.09, 1.09], "C": [1.52]}, "height_over_the_clean_face's_outermost_heavy_atom_ang": 2.4, "binding_energy_eV": {"r²SCAN": 284.12, "RPBE": 284.22, "PBEsol": 284.13}, "shifts": [{"from": "free SiH3(NEt2)'s C bonded to 3 H and C", "eV": {"r²SCAN": -0.65, "RPBE": -0.75, "PBEsol": -0.65}, "initial-state_part_in_r²SCAN_eV": 1.18, "final-state_part_in_r²SCAN_eV": -1.83}], "in_r²SCAN": {"bader_charge_without_and_with_the_hole_e": [0.05, -1.1], "species'_gain_of_bader_electrons_with_the_hole": 0.37, "range_of_the_like_atoms'_initial-state_shifts_from_this_one_eV": [0.0, 0.32], "correction_for_the_hole's_images_already_included_eV": -0.13}}, {"line": "Ir 4f7/2", "atom": "Ir6", "which_is": "surface Ir bonded to H and 9 Ir", "atoms_like_it_with_itself": 1, "bond_lengths_ang": {"H": [1.83], "Ir": "2.72 to 2.72"}, "height_over_the_clean_face's_outermost_heavy_atom_ang": -1.2, "binding_energy_eV": {"r²SCAN": 60.32, "RPBE": 60.31, "PBEsol": 60.33}, "shifts": [{"from": "the substrate's own line", "eV": {"r²SCAN": -0.49, "RPBE": -0.49, "PBEsol": -0.47}, "initial-state_part_in_r²SCAN_eV": -0.56, "final-state_part_in_r²SCAN_eV": 0.07}], "in_r²SCAN": {"bader_charge_without_and_with_the_hole_e": [-0.04, -0.2], "correction_for_the_hole's_images_already_included_eV": 0.0}}], "agreement_of_the_functionals": {"shifts_whose_sign_they_agree_on": 4, "shifts_whose_sign_they_disagree_on": 0, "other_shifts_within_0.1_eV_of_zero_in_one_or_more": 2, "their_mean_span": "0.12 eV, or 31% of the shifts' mean size"}, "clean_face's_top_atoms'_binding_energies_in_r²SCAN_eV": ["Ir bonded to O and 9 Ir, 1.2 Å deep: 60.71", "Ir bonded to 9 Ir, 1.3 Å deep: 60.08", "Ir bonded to 12 Ir, 3.4 Å deep: 60.88"], "structure": {"about": "In Å, with z along the outward normal. The atoms with lines are numbered, and the rest of the species and the slab's nearest atoms follow.", "cell_ang": [[10.844, 0.0, 0.0], [-5.422, 9.391, 0.0], [0.0, 0.0, 22.0]], "atoms": ["Si1 0.00 0.00 0.00", "N2 0.24 -1.73 -0.12", "C3 -0.68 -2.61 0.61", "C4 1.26 -2.29 -0.88", "C5 -1.63 -3.40 -0.28", "Ir6 0.94 -2.60 -3.85", "H -1.32 0.43 -0.52", "H 1.12 0.64 -0.72", "H 0.04 0.34 1.45", "C 1.87 -3.58 -0.39", "H 2.70 -3.85 -1.05", "H 1.17 -4.41 -0.39", "H 2.26 -3.43 0.62", "H 2.01 -1.54 -1.13", "H 0.84 -2.57 -2.03", "H -1.26 -1.97 1.29", "H -0.10 -3.28 1.25", "H -1.09 -4.03 -0.98", "H -2.26 -4.04 0.33", "H -2.27 -2.73 -0.86", "O 3.65 -1.04 -2.63", "O -1.77 -1.04 -2.65", "O 0.93 -5.74 -2.63", "Ir 0.94 -4.16 -6.08", "Ir -0.41 -1.83 -6.09", "Ir 2.29 -1.82 -6.08", "Ir -0.48 -4.92 -3.85", "Ir -1.78 -2.67 -3.86", "Ir 2.35 -4.93 -3.85", "Ir -0.36 -0.21 -3.85", "Ir 3.66 -2.67 -3.85", "Ir 2.24 -0.21 -3.86", "Ir 0.94 2.04 -3.85", "O 0.94 3.66 -2.63"]}, "run_times": ["the ground state of a slab in VASP, in PBEsol and then RPBE and then r²SCAN (87 atoms): 4,515 s on 16 vCPUs (AMD EPYC).", "a core hole of a slab in VASP, in PBEsol and then RPBE and then r²SCAN, 6 runs (87 atoms): 1,989 to 2,720 s each on 16 vCPUs (AMD EPYC, Intel Xeon)."]}